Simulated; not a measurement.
{"formula": "LaTa2Fe9", "space_group": "R-3m", "property": "electric field gradients and quadrupole couplings", "method": {"name": "r²SCAN", "program": "dft", "known_error": "In our tests on 74 crystals, none a known magnet or with a U, 83 quadrupole couplings lay typically 10% from the measured ones, but small ones can be far off, and in four salts with nearly degenerate d orbitals Fe's Mössbauer splittings were mostly 1.6 to 3 times too large."}, "notes": ["The gradients are for atoms at rest. Vzz is the tensor's principal value of largest size. A coupling is the size of eQVzz/h, for the isotope's tabulated quadrupole moment Q (Stone, IAEA, INDC(NDS)-0833, 2021). A site's number counts its element's sites in the structure's order.", "Spin–orbit coupling is left out, which can move the gradients at and beside Ta. In our tests it moved some heavy elements' by next to nothing, and Bi's in Bi₂Se₃ by over half.", "At Ta, Fe1, Fe2 and Fe3, a coarser mesh of k-points may change the gradient by up to a quarter, or by 0.04 × 10²¹ V/m² where it is small.", "The gradients are those of the magnetic state, whose order, uneven filling of the orbitals or slight distortion can give a site a gradient or an asymmetry that the structure's symmetry forbids. Where it makes a site's atoms differ, the largest is given. An NQR line leaves out the hyperfine field of that order, which would split it.", "The remaining notes are on the crystal's structure and ground state.", "r²SCAN puts the magnetic metals Cr, Fe and Co too low in energy beside many of their compounds, so one that has been made can seem unstable, most of all where that element is among its competing phases.", "The magnetic orders were compared without spin–orbit coupling, which is strong on Ta, and can change which is lowest.", "r²SCAN can give a metal moments that are too large, or that the real one lacks, and can choose the wrong order."], "values": {"sites": {"La": {"Vzz_1e21_V_per_m2": -7.75, "asymmetry": 0.0, "Vzz_axis": "along c", "isotope": "139La", "quadrupole_coupling_size_MHz": 38.6, "highest_NQR_line_MHz": 8.27}, "Ta": {"Vzz_1e21_V_per_m2": 4.31, "asymmetry": 0.0, "isotope": "181Ta", "quadrupole_coupling_size_MHz": 330, "highest_NQR_line_MHz": 70.7}, "Fe1": {"Vzz_1e21_V_per_m2": -5.9, "asymmetry": 0.0}, "Fe2": {"Vzz_1e21_V_per_m2": -8.44, "asymmetry": 0.0}, "Fe3": {"Vzz_1e21_V_per_m2": -5.53, "asymmetry": 0.59}}}, "structure": {"cell": {"a": 4.976, "c": 23.97}, "sites": [["La", "3a", 0, 0, 0], ["Ta", "6c", 0, 0, 0.1452], ["Fe", "3b", 0, 0, 0.5], ["Fe", "6c", 0, 0, 0.3331], ["Fe", "18h", 0.1652, 0.8348, 0.2459]], "relaxed_in": "r²SCAN", "starting_structure": "a guess, made by putting other elements into a known structure and scaling its cell"}, "ground_state": {"method": "r²SCAN", "program": "dft", "energy_above_hull_meV_per_atom": 84, "magnetic_order": "ferrimagnetic"}, "run_times": {"this_property": ["r²SCAN single point with electric field gradients, 2 runs (12 atoms, spin-polarised): 37 s (500 k-points) and 71 s (1,323 k-points) on 16 vCPUs (Intel Xeon)."]}}